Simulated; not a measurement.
{"formula": "NaAcPdO3", "space_group": "Immm", "property": "spin–orbit splittings at the band edges", "method": {"name": "r²SCAN with spin–orbit coupling", "program": "dft", "known_error": "In our tests on 11 semiconductors with no atom heavier than tellurium, r²SCAN's split-off energies were typically 5% under the measured ones (in Carrier and Wei, arXiv:cond-mat/0403409), while its gaps are usually too narrow, and its spin splittings have had only one test against measurement (Sakano et al., arXiv:1205.3005)."}, "notes": ["The bands, and so the gap, were made self-consistent with spin–orbit coupling, with no atom moved.", "The crystal has an inversion, which with time reversal keeps every level twofold, so no band's spins are split.", "Coordinates of k are in the reciprocal axes of the conventional cell."], "caution": "The crystal's structure or ground state is in some doubt; see the notes after the results.", "values": {"r²SCAN_gap_without_the_coupling_eV": 0.47, "r²SCAN_gap_with_the_coupling_eV": 0.46, "valence_top_at": "near k = (0.39, 0, 0.65)", "conduction_bottom_at": "Γ", "valence_spin_splitting_meV": 0, "valence_spin_splitting_coefficient_α_eV_Å": 0, "conduction_spin_splitting_meV": 0, "conduction_spin_splitting_coefficient_α_eV_Å": 0}, "structure": {"cell": {"a": 4.068, "b": 6.54, "c": 12.645}, "sites": [["Na", "4i", 0, 0, 0.3819], ["Pd", "4g", 0, 0.2561, 0], ["Ac", "4j", 0.5, 0, 0.1702], ["O", "4h", 0, 0.273, 0.5], ["O", "8l", 0, 0.2547, 0.1621]], "relaxed_in": "r²SCAN", "starting_structure": "a calculated one from the Alexandria database"}, "ground_state": {"method": "r²SCAN", "program": "dft", "energy_above_hull_meV_per_atom": 34, "magnetic_order": "none"}, "notes_on_the_results": {"notes": ["Without the coupling, neither edge is a threefold level that lies clear of the other bands, so no split-off energy is given.", "The remaining notes are on the crystal's structure and ground state.", "The crystal's relaxation moved far from the starting structure.", "The crystal's relaxation began in space group C2/m with 12 atoms in the primitive cell, and ended within 0.03 Å of the higher symmetry of space group Immm.", "In r²SCAN, a gap as narrow as this crystal's is often half the real one, or less."]}, "run_times": {"this_property": ["r²SCAN+SOC single point with band energies (12 atoms, 96 k-points, with a search for the band edges over many further k-points): 7.6 min on 16 vCPUs (Intel Xeon)."]}}